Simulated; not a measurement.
{"material": "amorphous SiO₂/largely crystalline HfO₂ with an oxide layer of 75% Al and 25% Eu", "family": "dipole layers between amorphous silica and largely crystalline hafnia", "design": {"dopant": "Eu", "codopant": "Al", "share": 75}, "added_cations_1e14_per_cm2": {"Al": 5.44, "Eu": 1.81}, "method": "Learned potentials made this structure. NEP89 quenched the two films, and PET-MAD relaxed them, and then, with every mass set to 25 u, melted the middle of the stack at 5000 K, held it at 3200 K for 4.5 ps, cooled it to 1400 K in 9 ps and then to 100 K, and relaxed it. r²SCAN in VASP at 420 eV (PAW, Γ point, dipole correction) then relaxed it for up to 12 steps, towards 0.12 eV/Å. Atoms tagged 0 stayed where the potentials put them, and those tagged 2 moved as one body. A threshold shift is the vacuum step of a blank, which is the same stack with a layer of HfO₂, less this stack's. The learned potential is poor for open 4f shells, so it melted Y in place of Eu, and only the DFT relaxation tells the two apart. There Eu is trivalent, with its 4f electrons held in the core, so their levels are left out of the gap. Our DFT code has no PAW file of Eu, Gd or Yb with 4f in the core, so VASP calculated these cells. The undoped ones are our DFT code's.", "check_against_measurements": "This method missed its check: for six elements, differences between mean shifts were 0.32 V off, where 0.25 was allowed and predicting no change gives 0.44. That supports a large change's direction, and not its size. The other quantities are unchecked. Measured with Al alone, in other stacks: +40 mV for each 10¹⁴/cm² (Suarez-Segovia et al., IEEE Electron Device Letters), and +0.12 V for 0.56 nm of its oxide (Zheng et al., IEEE Transactions on Electron Devices, 2022). No measured shift was compared for Eu.", "limits": "There is no silicon channel, gate metal or fixed charge, and the layer was put at the interface by hand. The potentials have no explicit long-range electrostatics. PET-MAD's energies favour large dipoles more than r²SCAN's do, so it probably exaggerates differences between layers. The slab's free faces can set its gap. The melt's height is fixed by an assumed volume for each oxide, which the added thickness mostly repeats.", "note": "This is one small glass. Its step scatters from glass to glass by 0.6 to 1.2 V, depending on the layer, so only the mean of many is a prediction. A state's shares are of its weight inside VASP's PAW spheres, and another division would give other shares.", "zero_of_the_shifts": "The blank only adds HfO₂ to HfO₂, which should shift nothing, yet its vacuum step lies 0.26 ± 0.05 V from that of the stack with no layer, for an unknown cause. So the zero of these shifts is unsure by about that much, and those from the blank were mostly more negative than the measured ones.", "threshold_shift_of_all_cells_V": {"mean": 0.061, "standard_error": 0.088, "cells": 125, "mean_from_the_stack_with_no_layer": 0.329}, "r2SCAN": {"vacuum_step_hafnia_less_silica_eV": -2.076, "slab_gap_eV": 3.823, "highest_filled_state_shares": {"Si": 0.0, "O": 0.91, "Hf": 0.08, "Eu": 0.01, "Al": 0.0}, "lowest_empty_state_shares": {"Si": 0.0, "O": 0.14, "Hf": 0.86, "Eu": 0.0, "Al": 0.0}, "threshold_shift_V": 0.671, "largest_force_left_eV_per_angstrom": 0.077, "dopants": {"Al": {"effective_coordination_number": 3.93, "oxygen_bond_angstrom": 1.773, "share_of_its_oxygens_on_Si": 0.55, "share_of_its_oxygens_on_Hf": 0.32}, "Eu": {"effective_coordination_number": 5.31, "oxygen_bond_angstrom": 2.305, "share_of_its_oxygens_on_Si": 0.17, "share_of_its_oxygens_on_Hf": 0.67}}, "Si_O_Si_bridges": 42, "oxygens_on_one_Si": 12, "O_O_bonds": 0}, "structure_from_the_learned_potentials": {"cell_angstrom": [10.5, 10.5, 29.0], "elements": "Si O Si O O Si Si O Si O O O O Si O Si O O O O Si O Si O O Si Si Si O O O O Si O O Si O O O Si O O O Si O Si O O O O O O O Si Si O O O O O O O Si Si Si O Si O O Si O O O Hf O O O Hf Hf O Hf O O O O O O O O O O Hf O O O Hf O O O Hf O O O O O Hf O O O Hf O Hf O Hf Hf O Hf O O O O O Hf Hf O Hf Hf O O O Hf O Hf Hf O O Hf O O O Hf O Hf Hf Eu O Al O Al O O Al Al O O O O Al O O Eu O O Al", "tags": "00001100011011111111101000011110101011010100110101001100111000000000110012211121221212212221111111212211222122122122121112221111221221122122211111111111111111111111", "positions_angstrom": [[4.75, 7.036, 8.827], [2.42, 5.132, 6.081], [0.911, 1.338, 6.346], [9.968, 1.146, 5.577], [2.163, 1.221, 13.956], [7.694, 6.083, 9.377], [4.015, 5.354, 6.459], [6.361, 6.863, 9.037], [9.177, 10.267, 6.01], [0.084, 8.762, 10.018], [4.453, 0.569, 15.096], [8.077, 5.046, 8.18], [10.241, 2.08, 14.478], [4.252, 1.688, 11.244], [7.724, 5.572, 10.958], [9.144, 8.312, 10.547], [2.642, 5.364, 10.44], [8.195, 9.508, 11.036], [4.571, 1.029, 9.763], [2.364, 7.912, 9.805], [1.448, 4.82, 9.492], [4.184, 5.686, 8.068], [2.99, 6.878, 10.956], [8.884, 2.545, 8.292], [4.571, 6.675, 5.671], [6.017, 2.934, 6.434], [1.333, 4.062, 6.675], [8.236, 0.638, 10.87], [9.293, 7.428, 11.98], [7.313, 6.668, 13.528], [4.131, 0.515, 12.387], [9.097, 10.41, 7.65], [1.434, 3.092, 11.668], [2.568, 8.235, 5.69], [2.877, 2.542, 11.17], [8.727, 3.839, 7.318], [2.99, 9.227, 14.045], [7.116, 1.084, 9.815], [7.56, 3.459, 6.229], [7.369, 7.868, 14.7], [10.188, 4.301, 6.681], [8.025, 1.426, 12.238], [1.618, 2.688, 5.84], [0.97, 7.788, 9.043], [0.62, 6.162, 9.068], [0.616, 1.073, 13.47], [4.386, 8.223, 7.767], [1.305, 9.253, 17.896], [6.209, 0.022, 7.686], [9.643, 0.872, 10.097], [0.701, 8.116, 7.508], [10.209, 9.089, 5.49], [0.626, 3.808, 10.439], [3.439, 0.216, 13.845], [6.171, 10.5, 6.056], [0.667, 1.459, 7.946], [8.711, 7.336, 9.368], [1.371, 4.022, 12.982], [4.5, 7.132, 10.437], [5.818, 1.536, 5.594], [7.659, 10.104, 5.48], [1.819, 3.884, 8.196], [4.148, 8.184, 6.144], [5.887, 1.155, 8.795], [1.2, 8.951, 6.204], [4.926, 4.071, 6.041], [9.696, 1.158, 8.536], [5.078, 9.391, 5.554], [9.148, 4.846, 13.086], [8.323, 6.037, 12.417], [1.77, 10.483, 6.216], [5.759, 2.565, 8.004], [4.199, 7.452, 19.014], [4.337, 2.442, 23.096], [0.337, 9.445, 21.508], [6.789, 4.24, 19.923], [0.036, 4.243, 15.554], [5.238, 9.295, 19.344], [7.003, 7.692, 21.993], [9.411, 4.128, 19.668], [4.34, 5.94, 23.095], [3.194, 0.692, 23.518], [9.43, 0.802, 19.539], [5.636, 7.69, 23.465], [1.16, 1.041, 16.578], [0.339, 5.944, 21.507], [5.588, 9.444, 21.509], [9.338, 5.834, 17.821], [0.384, 4.191, 23.462], [8.113, 2.442, 21.704], [8.116, 5.942, 21.702], [2.8, 4.152, 17.922], [1.488, 7.631, 19.835], [5.944, 8.426, 15.186], [4.25, 4.261, 19.378], [5.483, 5.888, 19.458], [9.43, 7.677, 19.508], [1.472, 0.778, 19.673], [8.444, 4.192, 23.515], [0.222, 5.935, 19.442], [5.585, 2.443, 21.509], [3.195, 7.693, 23.517], [3.725, 2.215, 17.841], [3.912, 9.512, 17.356], [0.334, 2.441, 21.505], [9.589, 2.441, 23.092], [3.193, 4.192, 23.52], [2.281, 7.274, 15.82], [5.635, 4.191, 23.465], [9.592, 9.441, 23.096], [6.694, 0.69, 19.666], [9.588, 5.941, 23.092], [0.387, 0.693, 23.464], [7.992, 4.214, 18.261], [1.752, 4.192, 21.992], [2.865, 9.443, 21.705], [2.5, 0.55, 17.88], [5.588, 5.941, 21.508], [6.424, 9.072, 17.778], [6.686, 7.668, 19.875], [1.495, 4.226, 19.924], [8.446, 0.694, 23.52], [4.339, 9.442, 23.094], [7.002, 0.692, 21.994], [6.752, 5.859, 17.914], [10.429, 9.473, 19.38], [7.969, 7.656, 18.02], [8.968, 9.515, 17.831], [2.862, 2.443, 21.707], [2.866, 5.941, 21.705], [5.178, 2.289, 19.4], [5.635, 0.694, 23.467], [1.752, 0.691, 21.99], [2.598, 7.774, 17.725], [3.933, 4.393, 16.424], [8.114, 9.442, 21.711], [1.754, 7.692, 21.991], [4.173, 0.489, 19.552], [8.445, 7.689, 23.519], [0.386, 7.693, 23.463], [7.001, 4.192, 21.991], [9.109, 2.434, 17.454], [7.868, 0.727, 17.96], [0.087, 2.488, 19.414], [5.269, 2.601, 15.909], [1.061, 3.141, 17.74], [0.146, 2.5, 16.28], [6.527, 0.676, 16.49], [5.421, 9.801, 16.149], [0.166, 10.079, 13.236], [8.276, 9.03, 14.077], [10.368, 3.839, 13.836], [6.741, 2.418, 12.817], [2.636, 7.074, 12.481], [8.283, 7.297, 15.985], [5.471, 2.634, 11.697], [0.39, 7.503, 14.151], [9.798, 8.638, 13.42], [0.492, 1.829, 12.05], [6.587, 3.026, 14.369], [0.071, 6.321, 15.968], [6.501, 2.775, 17.899], [1.572, 5.94, 17.85], [2.183, 7.732, 14.052]]}, "structure_after_r2SCAN": {"cell_angstrom": [10.5, 10.5, 29.0], "elements": "Si O Si O O Si Si O Si O O O O Si O Si O O O O Si O Si O O Si Si Si O O O O Si O O Si O O O Si O O O Si O Si O O O O O O O Si Si O O O O O O O Si Si Si O Si O O Si O O O Hf O O O Hf Hf O Hf O O O O O O O O O O Hf O O O Hf O O O Hf O O O O O Hf O O O Hf O Hf O Hf Hf O Hf O O O O O Hf Hf O Hf Hf O O O Hf O Hf Hf O O Hf O O O Hf O Hf Hf Eu O Al O Al O O Al Al O O O O Al O O Eu O O Al", "tags": "00001100011011111111101000011110101011010100110101001100111000000000110012211121221212212221111111212211222122122122121112221111221221122122211111111111111111111111", "positions_angstrom": [[4.75, 7.036, 8.827], [2.42, 5.132, 6.081], [0.911, 1.338, 6.346], [9.968, 1.146, 5.577], [2.106, 1.006, 13.885], [7.685, 6.07, 9.347], [4.015, 5.354, 6.459], [6.361, 6.863, 9.037], [9.177, 10.267, 6.01], [0.08, 8.736, 10.033], [4.432, 0.373, 14.973], [8.077, 5.046, 8.18], [10.18, 1.81, 14.36], [4.227, 1.584, 11.235], [7.728, 5.474, 10.889], [9.136, 8.27, 10.528], [2.682, 5.319, 10.391], [8.159, 9.446, 11.01], [4.557, 1.005, 9.736], [2.367, 7.89, 9.807], [1.447, 4.807, 9.488], [4.184, 5.686, 8.068], [3.004, 6.827, 10.922], [8.884, 2.545, 8.292], [4.571, 6.675, 5.671], [6.017, 2.934, 6.434], [1.333, 4.062, 6.675], [8.232, 0.573, 10.847], [9.271, 7.332, 11.938], [7.275, 6.516, 13.418], [4.035, 0.332, 12.28], [9.097, 10.41, 7.65], [1.443, 3.033, 11.654], [2.568, 8.235, 5.69], [2.9, 2.511, 11.194], [8.727, 3.839, 7.318], [2.956, 9.039, 14.016], [7.101, 1.084, 9.836], [7.56, 3.459, 6.229], [7.342, 7.652, 14.63], [10.188, 4.301, 6.681], [8.075, 1.349, 12.234], [1.618, 2.688, 5.84], [0.97, 7.788, 9.043], [0.623, 6.156, 9.085], [0.587, 0.881, 13.32], [4.386, 8.223, 7.767], [1.349, 8.878, 17.769], [6.209, 0.022, 7.686], [9.633, 0.818, 10.082], [0.701, 8.116, 7.508], [10.209, 9.089, 5.49], [0.64, 3.796, 10.454], [3.392, 0.021, 13.746], [6.171, 10.5, 6.056], [0.667, 1.459, 7.946], [8.712, 7.312, 9.341], [1.316, 3.88, 13.024], [4.51, 7.125, 10.437], [5.818, 1.536, 5.594], [7.659, 10.104, 5.48], [1.819, 3.884, 8.196], [4.148, 8.184, 6.144], [5.887, 1.155, 8.795], [1.2, 8.951, 6.204], [4.926, 4.071, 6.041], [9.696, 1.158, 8.536], [5.078, 9.391, 5.554], [9.145, 4.722, 13.016], [8.324, 5.918, 12.337], [1.77, 10.483, 6.216], [5.759, 2.565, 8.004], [4.242, 7.089, 18.83], [4.335, 2.061, 22.914], [0.335, 9.065, 21.326], [6.814, 3.909, 19.77], [-0.134, 3.92, 15.487], [5.251, 8.943, 19.187], [7.001, 7.311, 21.812], [9.421, 3.743, 19.501], [4.338, 5.56, 22.913], [3.192, 0.312, 23.336], [9.419, 0.414, 19.381], [5.634, 7.31, 23.284], [1.077, 0.699, 16.498], [0.337, 5.563, 21.326], [5.585, 9.064, 21.328], [9.3, 5.5, 17.722], [0.382, 3.811, 23.281], [8.111, 2.061, 21.523], [8.113, 5.562, 21.521], [2.754, 3.787, 17.858], [1.506, 7.244, 19.683], [5.899, 8.188, 15.072], [4.248, 3.877, 19.279], [5.478, 5.497, 19.282], [9.454, 7.318, 19.38], [1.464, 0.417, 19.507], [8.441, 3.812, 23.334], [0.204, 5.563, 19.286], [5.582, 2.063, 21.327], [3.193, 7.312, 23.335], [3.656, 1.879, 17.722], [3.934, 9.18, 17.188], [0.332, 2.06, 21.323], [9.587, 2.06, 22.91], [3.191, 3.812, 23.339], [2.317, 6.949, 15.702], [5.633, 3.81, 23.283], [9.59, 9.06, 22.914], [6.675, 0.311, 19.531], [9.586, 5.56, 22.911], [0.385, 0.312, 23.283], [7.99, 3.845, 18.113], [1.75, 3.812, 21.81], [2.863, 9.062, 21.524], [2.482, 0.179, 17.713], [5.586, 5.561, 21.326], [6.5, 8.803, 17.676], [6.692, 7.278, 19.707], [1.497, 3.852, 19.76], [8.444, 0.313, 23.338], [4.337, 9.062, 22.913], [7.0, 0.312, 21.812], [6.744, 5.48, 17.754], [10.443, 9.105, 19.215], [7.965, 7.284, 17.923], [9.008, 9.119, 17.69], [2.86, 2.062, 21.525], [2.864, 5.56, 21.524], [5.14, 1.914, 19.253], [5.633, 0.313, 23.285], [1.75, 0.311, 21.809], [2.629, 7.395, 17.596], [3.913, 4.188, 16.418], [8.112, 9.062, 21.53], [1.752, 7.312, 21.81], [4.163, 0.11, 19.378], [8.443, 7.309, 23.338], [0.384, 7.313, 23.282], [6.999, 3.812, 21.81], [9.06, 2.046, 17.344], [7.839, 0.282, 17.825], [0.062, 2.096, 19.238], [5.259, 2.42, 15.79], [1.0, 2.834, 17.583], [0.055, 2.166, 16.162], [6.514, 0.386, 16.359], [5.367, 9.568, 15.988], [0.11, 9.914, 12.998], [8.29, 8.837, 14.105], [10.258, 3.586, 13.758], [6.805, 2.337, 12.806], [2.634, 6.928, 12.445], [8.214, 6.99, 15.893], [5.45, 2.467, 11.8], [0.392, 7.376, 14.095], [9.787, 8.489, 13.375], [0.509, 1.741, 11.962], [6.734, 2.945, 14.364], [0.036, 6.033, 15.836], [6.456, 2.444, 17.802], [1.554, 5.596, 17.715], [2.18, 7.533, 14.005]]}, "run_times": ["melt and quench of 2 cells with the learned potential PET-MAD, 64 runs (164 atoms): 3,118 to 6,490 s each on 4 vCPUs (AMD EPYC).", "r²SCAN relaxation in VASP, 128 runs (164 atoms): 824 to 10,440 s each on 16 vCPUs (AMD EPYC, Intel Xeon).", "HSE06 single point in VASP, 4 runs (164 atoms): 1,146 to 2,116 s each on 16 vCPUs (AMD EPYC)."]}